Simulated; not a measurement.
{"formula": "SrCaSn", "space_group": "F-43m", "property": "relaxed structure and formation energy", "method": {"name": "r²SCAN", "program": "dft", "known_error": "On alloys and other crystals with few anions or none in our tests, it missed measured formation enthalpies by 0.05 eV per atom and volumes by 1.5% on average. Its competing phases and elements may have used any of our builds. Put on one zero, their energies agreed within 0.13 meV per atom in nine of ten, but about one magnetic run in fifty ended in another state."}, "notes": ["A learned potential took the relaxation's first steps, and DFT finished it. No distortion of lower symmetry was looked for, except any that an order of spins or orbitals brings, so the crystal may be unstable against one.", "The values with spin–orbit coupling rest on a further run, with no atom moved. All the others leave it out.", "The hull is built from a list of measured and predicted phases of these elements, in the same method. Most of those were relaxed by a learned potential and then loosely by DFT, which in a few left the potential's cell as it was.", "The formation energy is relative to fcc Sr (ferromagnetic in r²SCAN, unlike the real metal; the moments lower that metal by about 8 meV per Sr atom), fcc Ca and grey Sn."], "values": {"formation_energy_eV_per_atom": -0.734, "energy_above_hull_meV_per_atom": 74, "cohesive_energy_eV_per_atom": 3.11, "band_gap_eV": 0.84, "gap_is_direct": true, "least_direct_gap_eV": 0.84, "density_g_per_cm3": 3.47, "volume_Å3_per_atom": 39.3, "magnetic_order": "none", "formation_energy_with_spin_orbit_eV_per_atom": -0.735, "band_gap_with_spin_orbit_eV": 0.76, "least_direct_gap_with_spin_orbit_eV": 0.76, "dimensions_of_bonding": 3, "is_polar": false, "nearest_neighbours_Å": {"Ca–Sn": 3.37, "Sr–Sn": 3.37}, "neighbours": {"Sr": "4 Sn at 3.37 Å and 6 Ca at 3.89 Å", "Ca": "4 Sn at 3.37 Å and 6 Sr at 3.89 Å", "Sn": "4 Sr at 3.37 Å and 4 Ca at 3.37 Å"}, "lowest_mixture_of_other_formulas": [{"formula": "SrCa3Sn2", "space_group": "Pmc2_1", "share_of_atoms": 0.667, "formation_energy_eV_per_atom": -0.781, "structure_is_from": "Alexandria"}, {"formula": "Sr2Sn", "space_group": "Pnma", "share_of_atoms": 0.333, "formation_energy_eV_per_atom": -0.753, "structure_is_from": "the Materials Project"}], "energy_above_that_mixture_meV_per_atom": 38}, "measured": ["Measured on SrCaSn (Pnma): volume 35.12 Å³/atom (diffraction)."], "structure": {"cell": {"a": 7.784}, "sites": [["Sr", "4a", 0, 0, 0], ["Ca", "4b", 0.5, 0.5, 0.5], ["Sn", "4c", 0.25, 0.25, 0.25]], "relaxed_in": "r²SCAN", "before_relaxation": {"source": "a calculated one from the Open Quantum Materials Database", "space_group": "F-43m", "cell": {"a": 7.78}, "sites": [["Sr", "4a", 0, 0, 0], ["Ca", "4b", 0.5, 0.5, 0.5], ["Sn", "4c", 0.25, 0.25, 0.25]]}}, "notes_on_the_results": {"notes": ["The crystal lies 74 meV per atom above another structure of this formula, a measured one (COD 1528699) in space group Pnma. That structure has a formation energy of −0.808 eV per atom and 35.0 Å³ per atom, and is listed with 12 atoms in its primitive cell. On its own mesh of k-points, that structure's gap is 0.6 eV in r²SCAN (a full calculation, which looks between those k-points, may find it up to 1 eV narrower, or closed).", "No moments survive from a start with parallel spins.", "The band gap is direct, at X.", "At its size, the gap in r²SCAN is typically 20 to 40% too narrow, by our tests, and can be under half the real one."]}, "run_times": {"relaxation_and_ground_state": ["The learned potential PET-MAD, first guess at the structure, which DFT may not use (3 atoms): 13 s on 4 vCPUs (AMD EPYC).", "r²SCAN single point, 2 runs (3 atoms): 5 s (5×5×5 k-mesh) and 6 s (4×4×4 k-mesh, spin-polarised) on 4 vCPUs (Intel Xeon).", "r²SCAN relaxation, 2 runs (3 atoms): 8 s (7×7×7 k-mesh, 2 steps) and 10 s (6×6×6 k-mesh, 4 steps) on 4 vCPUs (Intel Xeon).", "r²SCAN single point with band energies, 2 runs (3 atoms, 6×6×6 k-mesh): 4 s (bands at 4 k-points) and 10 s (bands at 47 k-points) on 4 vCPUs (Intel Xeon).", "r²SCAN+SOC single point with band energies (3 atoms, 5×5×5 k-mesh, bands at 8 k-points): 10 s on 4 vCPUs (Intel Xeon).", "Together these used 4.4 vCPU-minutes."]}}